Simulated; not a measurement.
{"material": "amorphous SiO₂/largely crystalline HfO₂ with an oxide layer of 75% Ce and 25% Eu", "family": "dipole layers between amorphous silica and largely crystalline hafnia", "design": {"dopant": "Eu", "codopant": "Ce", "share": 75}, "added_cations_1e14_per_cm2": {"Ce": 5.44, "Eu": 1.81}, "method": "Learned potentials made this structure. NEP89 quenched the two films, and PET-MAD relaxed them, and then, with every mass set to 25 u, melted the middle of the stack at 5000 K, held it at 3200 K for 4.5 ps, cooled it to 1400 K in 9 ps and then to 100 K, and relaxed it. r²SCAN in VASP at 420 eV (PAW, Γ point, dipole correction) then relaxed it for up to 12 steps, towards 0.12 eV/Å. Atoms tagged 0 stayed where the potentials put them, and those tagged 2 moved as one body. A threshold shift is the vacuum step of a blank, which is the same stack with a layer of HfO₂, less this stack's. The learned potential is poor for open 4f shells, so it melted Y in place of Eu, and only the DFT relaxation tells the two apart. There Eu is trivalent, with its 4f electrons held in the core, so their levels are left out of the gap. Our DFT code has no PAW file of Eu, Gd or Yb with 4f in the core, so VASP calculated these cells. The undoped ones are our DFT code's.", "check_against_measurements": "This method missed its check: for six elements, differences between mean shifts were 0.32 V off, where 0.25 was allowed and predicting no change gives 0.44. That supports a large change's direction, and not its size. The other quantities are unchecked. No measured shift was compared for Ce. No measured shift was compared for Eu.", "limits": "There is no silicon channel, gate metal or fixed charge, and the layer was put at the interface by hand. The potentials have no explicit long-range electrostatics. PET-MAD's energies favour large dipoles more than r²SCAN's do, so it probably exaggerates differences between layers. The slab's free faces can set its gap. The melt's height is fixed by an assumed volume for each oxide, which the added thickness mostly repeats.", "note": "This is one small glass. Its step scatters from glass to glass by 0.6 to 1.2 V, depending on the layer, so only the mean of many is a prediction. A state's shares are of its weight inside VASP's PAW spheres, and another division would give other shares.", "zero_of_the_shifts": "The blank only adds HfO₂ to HfO₂, which should shift nothing, yet its vacuum step lies 0.26 ± 0.05 V from that of the stack with no layer, for an unknown cause. So the zero of these shifts is unsure by about that much, and those from the blank were mostly more negative than the measured ones.", "threshold_shift_of_all_cells_V": {"mean": -0.483, "standard_error": 0.062, "cells": 123, "mean_from_the_stack_with_no_layer": -0.203}, "r2SCAN": {"vacuum_step_hafnia_less_silica_eV": -0.511, "slab_gap_eV": 0.238, "highest_filled_state_shares": {"Si": 0.0, "O": 0.94, "Hf": 0.06, "Ce": 0.0, "Eu": 0.0}, "lowest_empty_state_shares": {"Si": 0.0, "O": 0.01, "Hf": 0.0, "Ce": 0.99, "Eu": 0.0}, "threshold_shift_V": -1.267, "largest_force_left_eV_per_angstrom": 0.353, "dopants": {"Ce": {"effective_coordination_number": 5.69, "oxygen_bond_angstrom": 2.296, "share_of_its_oxygens_on_Si": 0.38, "share_of_its_oxygens_on_Hf": 0.76}, "Eu": {"effective_coordination_number": 5.1, "oxygen_bond_angstrom": 2.267, "share_of_its_oxygens_on_Si": 0.45, "share_of_its_oxygens_on_Hf": 0.73}}, "Si_O_Si_bridges": 40, "oxygens_on_one_Si": 17, "O_O_bonds": 0}, "structure_from_the_learned_potentials": {"cell_angstrom": [10.5, 10.5, 29.0], "elements": "Si O O Si O O O O O O O O O O Si O O O O Si O Si O Si O O O Si O O Si O Si Si O O O O O Si O O Si Si Si Si Si O O O O O O Si Si O O O Si Si Si Si O O O O O O Si Si O O O O O Hf O O Hf Hf O O O Hf Hf O Hf O Hf O O Hf O O O O O O O O O O Hf Hf O Hf O Hf Hf Hf O O Hf O O O O O O O O Hf O O O O O O Hf O O Hf O Hf Hf O Hf O Hf Hf Hf O O O O O O O Ce Ce O Eu Ce O O O O O O O Ce O O Ce O Ce Eu", "tags": "01100000110010110111111101010010011001101110101111100110110000110000011012222112121222122211122222122121112111112111221112112121122211112221212211111111111111111111111", "positions_angstrom": [[5.218, 5.362, 7.788], [5.674, 7.703, 13.265], [8.04, 3.753, 9.102], [4.324, 3.213, 5.899], [1.137, 1.319, 5.715], [6.629, 0.207, 5.917], [0.399, 10.289, 7.869], [4.559, 6.758, 7.229], [2.609, 3.746, 10.147], [1.559, 1.442, 9.814], [2.836, 3.386, 5.257], [2.194, 7.564, 6.445], [0.837, 8.773, 9.93], [7.838, 1.337, 8.035], [1.56, 2.894, 9.183], [6.004, 8.568, 9.181], [4.456, 1.588, 6.028], [8.78, 9.121, 9.225], [7.46, 7.707, 11.032], [9.402, 2.371, 11.945], [5.395, 5.283, 9.393], [4.716, 9.556, 9.117], [4.366, 10.346, 10.526], [7.496, 2.879, 14.273], [0.028, 6.51, 5.297], [10.48, 1.375, 12.587], [10.154, 7.907, 7.45], [10.233, 5.461, 11.387], [5.563, 3.87, 5.023], [4.366, 4.037, 7.322], [1.801, 3.544, 14.475], [4.326, 9.26, 6.076], [7.028, 4.199, 5.725], [9.411, 4.626, 8.834], [9.781, 6.617, 12.394], [3.38, 8.829, 8.441], [7.637, 2.713, 5.933], [1.172, 4.836, 15.194], [5.72, 0.489, 12.943], [1.472, 2.885, 5.994], [3.912, 5.007, 12.12], [9.828, 10.377, 15.479], [9.868, 7.945, 13.297], [0.607, 7.782, 6.127], [2.462, 4.462, 11.613], [0.201, 0.11, 6.248], [7.378, 8.963, 10.017], [6.421, 2.082, 10.224], [1.095, 2.176, 15.146], [8.002, 2.384, 12.794], [3.359, 3.334, 14.936], [1.792, 2.91, 7.585], [9.182, 0.542, 5.936], [7.067, 7.317, 12.531], [7.857, 2.145, 9.425], [9.522, 5.233, 7.346], [6.936, 10.306, 10.808], [0.12, 3.64, 9.221], [10.381, 8.952, 8.682], [7.81, 1.194, 6.433], [5.103, 0.162, 6.469], [3.623, 8.076, 7.016], [9.514, 5.788, 9.959], [9.027, 1.766, 10.471], [5.194, 0.178, 8.077], [0.514, 9.245, 5.412], [6.644, 5.122, 7.02], [0.252, 3.848, 5.52], [9.777, 5.136, 5.759], [5.662, 0.824, 11.299], [1.882, 3.532, 12.846], [8.309, 4.967, 5.037], [6.092, 10.418, 16.766], [5.393, 8.381, 22.152], [5.394, 5.662, 21.968], [1.896, 6.916, 23.55], [1.895, 5.663, 21.968], [7.503, 1.643, 15.372], [0.223, 8.707, 16.452], [5.391, 1.661, 23.541], [5.935, 3.336, 14.064], [3.641, 0.368, 23.906], [0.281, 9.206, 12.84], [7.142, 9.499, 22.438], [0.143, 4.254, 22.455], [1.89, 3.136, 22.159], [1.87, 10.351, 19.343], [7.139, 2.808, 23.975], [8.89, 1.661, 23.544], [8.892, 3.139, 22.163], [4.637, 2.226, 11.7], [2.037, 5.062, 19.794], [4.984, 3.044, 17.531], [7.142, 8.063, 23.972], [1.886, 0.412, 21.954], [8.897, 5.667, 21.974], [8.889, 0.414, 21.955], [1.895, 8.383, 22.151], [0.007, 9.948, 20.121], [0.14, 2.808, 23.977], [5.391, 0.41, 21.954], [7.786, 3.318, 17.681], [3.642, 4.251, 22.448], [4.291, 1.7, 13.73], [2.339, 4.118, 17.938], [5.326, 10.222, 19.687], [3.644, 8.064, 23.97], [2.115, 5.796, 16.854], [8.899, 4.324, 19.257], [6.633, 7.126, 17.61], [1.641, 9.078, 17.906], [9.392, 2.29, 19.456], [5.394, 6.915, 23.55], [2.392, 6.576, 18.727], [3.52, 9.649, 20.373], [0.162, 4.573, 20.255], [7.139, 0.366, 23.911], [3.646, 5.619, 23.923], [8.202, 8.214, 13.435], [8.307, 6.028, 18.225], [6.226, 1.528, 19.307], [3.644, 9.499, 22.434], [8.459, 0.522, 17.791], [3.563, 6.636, 15.791], [7.144, 5.62, 23.928], [3.735, 4.124, 20.309], [8.894, 8.386, 22.16], [1.779, 9.422, 15.357], [8.785, 0.449, 19.838], [5.393, 3.135, 22.156], [0.151, 5.62, 23.931], [1.889, 1.661, 23.542], [7.214, 9.693, 20.293], [5.452, 4.025, 19.28], [0.903, 0.302, 14.118], [6.873, 5.865, 15.893], [0.144, 9.501, 22.436], [0.138, 0.366, 23.911], [8.896, 6.918, 23.556], [6.55, 1.811, 17.333], [7.142, 4.253, 22.453], [7.165, 4.186, 20.284], [3.64, 2.809, 23.972], [0.148, 8.064, 23.97], [10.265, 7.506, 14.791], [8.436, 8.272, 16.707], [5.76, 8.099, 15.903], [10.142, 4.152, 17.483], [5.236, 6.002, 14.548], [9.174, 5.601, 16.096], [0.388, 6.776, 17.05], [1.792, 10.344, 11.05], [5.72, 4.195, 11.19], [5.392, 8.589, 18.459], [9.802, 3.961, 11.858], [1.211, 1.354, 18.101], [4.0, 0.75, 15.496], [6.917, 5.674, 12.607], [3.762, 0.407, 18.249], [8.637, 3.882, 14.867], [9.828, 2.074, 17.07], [5.496, 5.728, 18.42], [1.345, 5.604, 11.368], [4.005, 9.26, 16.626], [2.628, 0.635, 13.075], [7.509, 9.69, 15.419], [3.019, 2.175, 16.996]]}, "structure_after_r2SCAN": {"cell_angstrom": [10.5, 10.5, 29.0], "elements": "Si O O Si O O O O O O O O O O Si O O O O Si O Si O Si O O O Si O O Si O Si Si O O O O O Si O O Si Si Si Si Si O O O O O O Si Si O O O Si Si Si Si O O O O O O Si Si O O O O O Hf O O Hf Hf O O O Hf Hf O Hf O Hf O O Hf O O O O O O O O O O Hf Hf O Hf O Hf Hf Hf O O Hf O O O O O O O O Hf O O O O O O Hf O O Hf O Hf Hf O Hf O Hf Hf Hf O O O O O O O Ce Ce O Eu Ce O O O O O O O Ce O O Ce O Ce Eu", "tags": "01100000110010110111111101010010011001101110101111100110110000110000011012222112121222122211122222122121112111112111221112112121122211112221212211111111111111111111111", "positions_angstrom": [[5.218, 5.362, 7.788], [5.478, 7.719, 12.975], [7.995, 3.768, 9.102], [4.324, 3.213, 5.899], [1.137, 1.319, 5.715], [6.629, 0.207, 5.917], [0.399, 10.289, 7.869], [4.559, 6.758, 7.229], [2.547, 3.786, 10.1], [1.536, 1.44, 9.832], [2.836, 3.386, 5.257], [2.194, 7.564, 6.445], [0.838, 8.676, 9.9], [7.838, 1.337, 8.035], [1.519, 2.884, 9.173], [6.04, 8.563, 9.11], [4.456, 1.588, 6.028], [8.795, 9.164, 9.212], [7.454, 7.653, 10.923], [9.222, 2.48, 11.931], [5.382, 5.258, 9.402], [4.749, 9.528, 9.081], [4.394, 10.298, 10.495], [7.271, 2.919, 14.149], [0.028, 6.51, 5.297], [10.16, 1.536, 12.778], [10.154, 7.907, 7.45], [10.181, 5.514, 11.344], [5.563, 3.87, 5.023], [4.366, 4.037, 7.322], [1.667, 3.527, 14.378], [4.326, 9.26, 6.076], [7.028, 4.199, 5.725], [9.384, 4.617, 8.818], [9.682, 6.68, 12.306], [3.38, 8.829, 8.441], [7.637, 2.713, 5.933], [1.003, 4.858, 14.991], [5.62, 0.504, 12.911], [1.472, 2.885, 5.994], [3.851, 5.0, 12.098], [9.66, 10.376, 15.315], [9.705, 8.016, 13.18], [0.607, 7.782, 6.127], [2.401, 4.468, 11.57], [0.201, 0.11, 6.248], [7.394, 8.963, 9.977], [6.375, 2.037, 10.174], [0.983, 2.171, 15.078], [7.712, 2.566, 12.593], [3.232, 3.332, 14.835], [1.792, 2.91, 7.585], [9.182, 0.542, 5.936], [6.94, 7.328, 12.4], [7.825, 2.156, 9.405], [9.522, 5.233, 7.346], [6.933, 10.266, 10.829], [0.065, 3.599, 9.199], [10.381, 8.952, 8.682], [7.81, 1.194, 6.433], [5.103, 0.162, 6.469], [3.623, 8.076, 7.016], [9.516, 5.815, 9.895], [8.978, 1.794, 10.472], [5.194, 0.178, 8.077], [0.514, 9.245, 5.412], [6.644, 5.122, 7.02], [0.252, 3.848, 5.52], [9.777, 5.136, 5.759], [5.656, 0.808, 11.266], [1.804, 3.476, 12.743], [8.309, 4.967, 5.037], [5.898, 10.355, 16.633], [5.053, 8.028, 21.811], [5.054, 5.309, 21.627], [1.557, 6.564, 23.209], [1.556, 5.31, 21.627], [7.196, 1.642, 15.187], [0.014, 8.722, 16.324], [5.051, 1.308, 23.2], [5.734, 3.441, 13.904], [3.302, 0.015, 23.565], [0.097, 9.282, 12.705], [6.802, 9.146, 22.097], [-0.196, 3.901, 22.115], [1.551, 2.783, 21.818], [1.573, 10.195, 19.202], [6.8, 2.455, 23.634], [8.55, 1.308, 23.203], [8.553, 2.786, 21.822], [4.577, 2.205, 11.618], [1.67, 4.903, 19.525], [4.816, 2.95, 17.622], [6.802, 7.71, 23.631], [1.547, 0.06, 21.614], [8.557, 5.314, 21.633], [8.55, 0.061, 21.614], [1.555, 8.03, 21.811], [-0.34, 9.759, 19.751], [-0.199, 2.455, 23.636], [5.052, 0.057, 21.613], [7.618, 3.219, 17.415], [3.303, 3.898, 22.107], [4.123, 1.717, 13.642], [2.071, 4.091, 17.641], [5.056, 9.992, 19.452], [3.305, 7.712, 23.63], [1.89, 5.824, 16.676], [8.587, 4.205, 19.027], [6.468, 7.131, 17.378], [1.505, 8.971, 17.69], [9.125, 2.121, 19.149], [5.054, 6.562, 23.21], [2.116, 6.468, 18.569], [3.225, 9.352, 20.063], [-0.152, 4.299, 19.985], [6.8, 0.014, 23.57], [3.306, 5.267, 23.582], [8.031, 8.241, 13.326], [8.042, 5.94, 18.047], [6.306, 1.13, 19.157], [3.304, 9.146, 22.093], [8.272, 0.39, 17.464], [3.325, 6.726, 15.635], [6.804, 5.267, 23.587], [3.32, 3.902, 20.013], [8.554, 8.033, 21.819], [1.596, 9.444, 15.224], [8.37, 0.299, 19.541], [5.054, 2.782, 21.816], [-0.189, 5.268, 23.59], [1.55, 1.308, 23.202], [6.934, 9.29, 19.952], [5.086, 4.206, 19.158], [0.713, 0.327, 13.976], [6.707, 5.867, 15.701], [-0.195, 9.148, 22.095], [-0.202, 0.013, 23.57], [8.556, 6.565, 23.215], [6.359, 1.733, 17.252], [6.803, 3.9, 22.112], [6.835, 3.968, 19.989], [3.301, 2.456, 23.631], [-0.192, 7.711, 23.629], [10.103, 7.574, 14.666], [8.228, 8.248, 16.559], [5.591, 8.067, 15.638], [9.904, 4.144, 17.29], [5.032, 6.1, 14.392], [8.987, 5.588, 15.918], [0.162, 6.773, 16.868], [2.012, 10.218, 10.897], [5.698, 4.143, 11.221], [5.05, 8.458, 18.135], [9.694, 4.039, 11.83], [0.98, 1.204, 17.932], [3.888, 0.728, 15.344], [6.83, 5.695, 12.574], [3.587, 0.312, 18.116], [8.492, 3.818, 14.733], [9.638, 2.021, 16.886], [5.239, 5.781, 18.128], [1.296, 5.632, 11.386], [3.728, 9.194, 16.432], [2.477, 0.654, 12.982], [7.312, 9.732, 15.263], [2.826, 2.11, 16.904]]}, "run_times": ["melt and quench of 2 cells with the learned potential PET-MAD, 64 runs (167 atoms): 2,068 to 5,262 s each on 4 vCPUs (AMD EPYC, Intel Xeon).", "r²SCAN relaxation in VASP, 128 runs (167 atoms): 1,281 to 13,931 s each on 16 vCPUs (AMD EPYC, Intel Xeon).", "HSE06 single point in VASP, 4 runs (167 atoms): 1,666 to 3,541 s each on 16 vCPUs (AMD EPYC, Intel Xeon)."]}